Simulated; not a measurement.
{"formula": "Ba2BiGaO6", "space_group": "Fm-3m", "property": "electron–phonon coupling and superconductivity", "method": {"name": "An attempt at harmonic phonons and their coupling to the electrons by linear response in r²SCAN, without spin–orbit coupling, and then at the isotropic Eliashberg equations, with an assumed μ* of 0.13, the conventional value (arXiv:cond-mat/9604124), which we take at the phonons' root mean square energy", "program": "dft"}, "notes": ["The DFT code relaxed the crystal again in r²SCAN, where its volume is the same. Linear response gave its harmonic phonons and their coupling to the electrons, on a mesh that stands for a supercell 12 Å wide. The electrons' smearing of 0.4 eV, with which the phonons were calculated, can hide a weak charge-density wave. For the sums over the Fermi surface, the phonons and their coupling were interpolated onto a much denser mesh.", "Spin–orbit coupling is left out, which may matter with Bi."], "caution": "Some of these results are doubtful; see the notes after them.", "structure": {"cell": {"a": 8.225}, "sites": [["Ba", "8c", 0.25, 0.25, 0.25], ["Bi", "4a", 0, 0, 0], ["Ga", "4b", 0.5, 0.5, 0.5], ["O", "24e", 0.2562, 0, 0]], "relaxed_in": "r²SCAN", "starting_structure": "a calculated one from the Alexandria database"}, "values": {"electron_phonon_coupling_lambda": null, "superconducting_temperature_K": null}, "ground_state": {"method": "r²SCAN", "program": "dft", "energy_above_hull_meV_per_atom": 5, "magnetic_order": "none"}, "notes_on_the_results": {"notes": ["No value is given. It is a semimetal or a poor metal, with a plasma energy of 0.7 eV in r²SCAN, whose few carriers depend too much on the functional and the mesh.", "The run's numbers follow all the same. They may be far off.", "Coupling: λ = 0.13, with 0.07 states per eV per atom at r²SCAN's Fermi level. The phonons that couple have a logarithmic mean of 11.9 meV and a root mean square of 18.8 meV, so λ⟨ω²⟩ = 47 meV². That product goes inversely as the mass of the atoms that move, so it weighs light atoms most, and compares the strength of scattering only between crystals of like masses. The highest phonon is 83.2 meV.", "Phonons under 10.3 meV give half of λ. By wavevector, the 1% of the zone that couples most strongly gives half. The three lowest of the 30 branches give 7%. By the atoms that move, Ba gives 0.01, Bi gives 0.01, Ga gives 0.00 and O gives 0.12.", "Transition: the isotropic Eliashberg equations give none down to 0.1 K with an assumed repulsion of μ* = 0.13, or even 0.10.", "The coupling makes the electrons 1 + λ = 1.13 times as heavy, and with that their heat capacity over the temperature is γ = 1.88 mJ/(mol K²) per formula unit. The bands alone give a plasma energy of E = 0.7 eV and a Fermi speed of v = 0.18 × 10⁶ m/s, in the mean over directions. With no isotropic transition, no gap, penetration depth or coherence length is given.", "With an eighth of the points on the mesh for the Fermi surface, λ comes out 22% higher. That is usually mostly the coarser mesh's own error, and no error bar. The density of states on the mesh for the Fermi surface is 21% above the converged one, so λ is probably about as much too high. The figure that is given for the states at the Fermi level is the converged one, and not the mesh's. The phonons' own mesh wasn't refined. The usual correction of the interpolated phonons, from a finer mesh of k-points, couldn't be had, so they are interpolated plainly, which can put λ a fifth or more off.", "The remaining notes are on the crystal's structure and ground state.", "The ground state's bands, in r²SCAN, touch or overlap only slightly, and that functional can close a real gap."], "on_the_method": {"known_error": "In our tests on 39 superconductors it gave 0.3 to 5.5 times the measured transition temperature, and typically 1.3 times, on 20 its λ was typically 1.5 times the value inferred from experiment, and a few metals that hardly superconduct, or don't, got transitions of up to 12 K. Those runs had passed the checks that this one failed."}}, "run_times": {"this_property": ["r²SCAN single point, 2 runs (10 atoms): 8 s (4×4×4 k-mesh) and 12 s (9×9×9 k-mesh) on 4 vCPUs (Intel Xeon).", "r²SCAN relaxation (10 atoms, 7×7×7 k-mesh, 2 steps): 12 s on 4 vCPUs (Intel Xeon).", "r²SCAN DFPT electron–phonon coupling with its ground state, Boltzmann resistivity and Eliashberg equations (10 atoms, 6×6×6 k-mesh, 2×2×2 q-mesh, 18×18×18 fine k- and q-mesh): 26 min on 16 vCPUs (Intel Xeon).", "Together these used 7.0 vCPU-hours."]}}